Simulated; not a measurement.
{"formula": "La2ZnSnS5", "space_group": "Cmc2_1", "property": "band gap under pressure", "method": {"name": "r²SCAN, from cells of slightly less and more volume with the shape and atoms relaxed, at 0 K", "program": "dft", "known_error": "In our tests of r²SCAN on nine mostly stiff crystals without moments, the gap's dE/d ln V was on average 1.0 eV from the measured one and its dE/dP 7 meV per GPa, though a soft crystal's error per GPa can be many times that."}, "notes": ["The slopes leave out spin–orbit coupling, which can change them."], "values": {"gap_slope_with_pressure_meV_per_GPa": -95.9, "gap_slope_with_log_volume_eV": 6.03, "least_direct_gap_slope_with_log_volume_eV": 5.25, "hydrostatic_bulk_modulus_GPa": 62.9}, "structure": {"cell": {"a": 4.027, "b": 17.58, "c": 11.782}, "sites": [["La", "4a", 0, 0.1093, 0], ["La", "4a", 0, 0.1255, 0.38], ["Zn", "4a", 0, 0.4478, 0.2332], ["Sn", "4a", 0, 0.2056, 0.6729], ["S", "4a", 0, 0.0409, 0.6325], ["S", "4a", 0, 0.2869, 0.004], ["S", "4a", 0, 0.3255, 0.3396], ["S", "4a", 0, 0.3623, 0.6848], ["S", "4a", 0, 0.4937, 0.9102]], "relaxed_in": "r²SCAN", "starting_structure": "a calculated one from the Alexandria database"}, "ground_state": {"method": "r²SCAN", "program": "dft", "energy_above_hull_meV_per_atom": 83, "band_gap_eV": 0.8, "band_gap_with_spin_orbit_eV": 0.79, "magnetic_order": "none"}, "notes_on_the_results": {"notes": ["With 2% less and more volume (steps of 0.02 in ln V), and the shape and atoms relaxed, the pressure changes by +1.35 and −1.17 GPa, which is a bulk modulus of 62.9 GPa. Each 1% of volume changes a by 0.15%, b by 0.67% and c by 0.18%.", "The r²SCAN gap changes by −120 meV when squeezed and by +121 meV when stretched, so dE/d ln V is 6.03 eV and dE/dP is −95.9 meV per GPa.", "The least direct gap changes by −108 meV when squeezed and by +102 meV when stretched, so its dE/d ln V is 5.25 eV and its dE/dP is −83.5 meV per GPa.", "The remaining notes are on the crystal's structure and ground state.", "At its size, the gap in r²SCAN is typically 20 to 40% too narrow, by our tests, and can be under half the real one."]}, "run_times": {"this_property": ["r²SCAN relaxation in a fixed cell, 8 runs (18 atoms, 120 k-points): from 29 s (7 steps) to 1.8 min (5 steps) on 16 vCPUs, summing to 7.9 min.", "r²SCAN single point with band energies, 3 runs (18 atoms, 81 k-points, bands at 56 k-points): 13 to 37 s each on 16 vCPUs, summing to 70 s.", "Together these used 2.4 vCPU-hours."]}}